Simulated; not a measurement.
{"formula": "AlZrBr7", "space_group": "Pc", "property": "effective masses", "method": {"name": "r²SCAN+rVV10 without spin–orbit coupling or phonons, as the bare bands' conductivity masses, averaged over each edge's carriers at 300 K", "program": "The DFT code and BoltzTraP2 26.3.1"}, "notes": ["A carrier's mass is the harmonic mean over directions.", "The distance to the next band is the least at one k-point, among the states within 0.1 eV of the edge.", "Values are capped at 50 mₑ. A heavier mass is only rough, and the interpolation's noise can make it far too light.", "Coordinates of k are in the reciprocal axes of the conventional cell.", "The remaining notes are on the crystal's structure and ground state.", "The gap of a halide in r²SCAN+rVV10 is typically 25 to 35% too narrow, by our tests."], "caution": "Some of these results are doubtful; see the notes after them.", "structure": {"cell": {"a": 6.738, "b": 6.23, "c": 15.301, "beta": 89.45}, "sites": [["Al", "2a", 0, -0.1019, 0], ["Zr", "2a", 0.2096, 0.3102, 0.1502], ["Br", "2a", 0.0161, 0.4753, 0.503], ["Br", "2a", 0.0093, 0.4662, 0.7515], ["Br", "2a", 0.3191, 0.0494, 1.0041], ["Br", "2a", 0.3538, 0.0487, 0.2539], ["Br", "2a", 0.5053, 0.4613, 0.6204], ["Br", "2a", 0.8219, -0.0059, 0.8832], ["Br", "2a", 0.868, 0.0443, 0.1292]], "relaxed_in": "r²SCAN+rVV10", "starting_structure": "a calculated one from the Open Quantum Materials Database"}, "values": {"electron_mass_mₑ": 9.6, "electron_masses_by_direction_mₑ": {"along b": 4.5, "at 2° from a": 14, "at 2° from the normal to the ab plane": "over 50"}, "electron_density_of_states_mass_mₑ": 13, "effective_density_of_conduction_states_at_300_K_per_cm3": 1.2e+21, "conduction_bottom_at": "zone-boundary point k = (0.5, 0, 0.5)", "distance_to_the_next_conduction_band_eV": 0.0, "hole_mass_mₑ": 12, "hole_masses_by_direction_mₑ": {"at 15° from the normal to the bc plane": 9.8, "along b": 10, "at 15° from c": 19}, "hole_density_of_states_mass_mₑ": 11, "effective_density_of_valence_states_at_300_K_per_cm3": 9.3e+20, "valence_top_at": "zone-boundary point k = (0.5, 0, 0)", "distance_to_the_next_valence_band_eV": 0.0}, "ground_state": {"method": "r²SCAN+rVV10", "program": "dft", "energy_above_hull_meV_per_atom": 34, "magnetic_order": "none"}, "notes_on_the_results": {"notes": ["The conduction band comes within 0.02 eV of its bottom at the zone-boundary point k = (0.5, 0, 0) too.", "Electrons, whose edge lies at the zone-boundary point k = (0.5, 0, 0.5): 4.55 mₑ along b, 13.6 at 2° from a and 55 at 2° from the normal to the ab plane, with a harmonic mean of 9.63. Their band comes within 0.02 eV of that edge at the zone-boundary point k = (0.5, 0, 0), where the gap counts as direct. Their density-of-states mass, with all bands and valleys, is 12.9 mₑ. Two bands meet at the edge, to within 5 meV.", "The remaining notes are on the crystal's structure and ground state.", "The crystal's relaxation moved far from the starting structure."], "on_the_method": {"known_error": "We have no test on bands as narrow as its electrons' and holes', whose masses depend strongly on the functional, and whose real carriers often hop as small polarons."}}, "run_times": {"this_property": ["r²SCAN+rVV10 single point with band energies, 5 runs (18 atoms, 18 k-points): from 10 s (bands at 30 k-points) to 54 s (bands at 320 k-points) on 16 vCPUs, summing to 3.2 min.", "r²SCAN+rVV10 single point with band energies (18 atoms, 18 k-points, bands at 1 k-point): 11 s on 4 vCPUs (AMD EPYC).", "BoltzTraP2, band interpolation and Boltzmann transport (18 atoms, 16 bands, 404 irreducible k-points): 6 s on 4 vCPUs (AMD EPYC).", "Together these used 52 vCPU-minutes."]}}